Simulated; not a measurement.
{"formula": "Rb4SrCd3F12", "space_group": "Im-3m", "property": "spin–orbit splittings at the band edges", "method": {"name": "r²SCAN with spin–orbit coupling", "program": "dft", "known_error": "In our tests on 11 semiconductors with no atom heavier than tellurium, r²SCAN's split-off energies were typically 5% under the measured ones (in Carrier and Wei, arXiv:cond-mat/0403409), while its gaps are usually too narrow, and its spin splittings have had only one test against measurement (Sakano et al., arXiv:1205.3005)."}, "notes": ["The bands, and so the gap, were made self-consistent with spin–orbit coupling, with no atom moved.", "The crystal has an inversion, which with time reversal keeps every level twofold, so no band's spins are split.", "The remaining notes are on the crystal's structure and ground state.", "The gap of a halide in r²SCAN is typically 25 to 35% too narrow, by our tests."], "structure": {"cell": {"a": 8.983}, "sites": [["Rb", "8c", 0.25, 0.25, 0.25], ["Sr", "2a", 0, 0, 0], ["Cd", "6b", 0, 0.5, 0.5], ["F", "12d", 0.25, 0, 0.5], ["F", "12e", 0.259, 0, 0]], "relaxed_in": "r²SCAN", "starting_structure": "a calculated one from the Alexandria database"}, "values": {"r²SCAN_gap_without_the_coupling_eV": 4.51, "r²SCAN_gap_with_the_coupling_eV": 4.5, "valence_top_at": "Γ", "conduction_bottom_at": "Γ", "valence_spin_splitting_meV": 0, "valence_spin_splitting_coefficient_α_eV_Å": 0, "conduction_spin_splitting_meV": 0, "conduction_spin_splitting_coefficient_α_eV_Å": 0}, "ground_state": {"method": "r²SCAN", "program": "dft", "energy_above_hull_meV_per_atom": 27, "magnetic_order": "none"}, "notes_on_the_results": {"notes": ["Without the coupling, neither edge is a threefold level that lies clear of the other bands, so no split-off energy is given."]}, "run_times": {"this_property": ["r²SCAN+SOC single point with band energies (20 atoms, 3×3×3 k-mesh, with a search for the band edges over many further k-points): 15 s on 16 vCPUs (Intel Xeon)."]}}